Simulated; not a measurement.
{"formula": "ZnScInS3", "space_group": "Cmcm", "property": "electric field gradients and quadrupole couplings", "method": {"name": "r²SCAN", "program": "dft", "known_error": "In our tests on 74 crystals, 83 quadrupole couplings of various elements lay typically 10% from the measured ones, and within 25% four times in five, though small ones can be far off."}, "notes": ["The gradients are for atoms at rest. Vzz is the tensor's principal value of largest size. A coupling is the size of eQVzz/h, for the isotope's tabulated quadrupole moment Q (Stone, IAEA, INDC(NDS)-0833, 2021). A site's number counts its element's sites in the structure's order.", "Spin–orbit coupling is left out, which can move the gradients at and beside In. In our tests it moved some heavy elements' by next to nothing, and Bi's in Bi₂Se₃ by over half.", "The remaining notes are on the crystal's structure and ground state.", "The gap in r²SCAN is typically 20 to 30% too narrow, by our tests."], "caution": "Some of these results are doubtful; see the notes after them.", "values": {"sites": {"Zn": {"Vzz_1e21_V_per_m2": -3.93, "asymmetry": 0.17, "isotope": "67Zn", "quadrupole_coupling_size_MHz": 11.6, "highest_NQR_line_MHz": 3.46}, "Sc": {"Vzz_1e21_V_per_m2": 2.39, "asymmetry": 0.13, "isotope": "45Sc", "quadrupole_coupling_size_MHz": 12.7, "highest_NQR_line_MHz": 2.73}, "In": {"Vzz_1e21_V_per_m2": -1.45, "asymmetry": 0.83, "Vzz_axis": "along b", "isotope": "115In", "quadrupole_coupling_size_MHz": 27.1, "highest_NQR_line_MHz": 4.26}, "S1": {"Vzz_1e21_V_per_m2": -3.45, "asymmetry": 0.73, "isotope": "33S", "quadrupole_coupling_size_MHz": 5.79, "highest_NQR_line_MHz": 3.14}, "S2": {"Vzz_1e21_V_per_m2": 5.45, "asymmetry": 0.1, "isotope": "33S", "quadrupole_coupling_size_MHz": 9.14, "highest_NQR_line_MHz": 4.58}}}, "structure": {"cell": {"a": 3.784, "b": 14.075, "c": 10.049}, "sites": [["Zn", "4c", 0, 0.4581, 0.25], ["Sc", "4a", 0, 0, 0], ["In", "4c", 0, 0.7406, 0.25], ["S", "4c", 0, 0.0595, 0.25], ["S", "8f", 0, 0.3784, 0.0521]], "relaxed_in": "r²SCAN", "starting_structure": "a calculated one from the Open Quantum Materials Database"}, "ground_state": {"method": "r²SCAN", "program": "dft", "energy_above_hull_meV_per_atom": 94, "magnetic_order": "none"}, "notes_on_the_results": {"notes": ["By Löwdin's projections, In's p orbital along the axis of Vzz holds 0.32 electrons, and the two across it 0.28 each on average. These counts move charge from anions to cations, so they compare only between sites with like neighbours, and to about 0.03 electron. In our tests an imbalance of under 0.2 electron followed the gradient poorly.", "Where the asymmetry is near 1, Vzz's sign and axis say little."]}, "run_times": {"this_property": ["r²SCAN single point with electric field gradients (12 atoms, 144 k-points): 19 s on 4 vCPUs (AMD EPYC).", "r²SCAN single point (12 atoms, 144 k-points): 13 s on 4 vCPUs (AMD EPYC).", "Together these used 2.1 vCPU-minutes."]}}